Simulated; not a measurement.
{"formula": "MgMn3O(PO4)3", "space_group": "P2_1/m", "property": "relaxed structure and formation energy", "method": {"name": "r²SCAN+U (U = 1.7 eV on Mn)", "program": "dft", "known_error": "On oxides and halides with a U in our tests, it missed measured formation enthalpies by 0.03 eV per atom and volumes by 1% on average. Its competing phases and elements may have used any of our builds. Put on one zero, their energies agreed within 0.13 meV per atom in nine of ten, but about one magnetic run in fifty ended in another state."}, "notes": ["The hull is built from a list of measured and predicted phases of these elements, in the same method. Most of those were relaxed by a learned potential and then loosely by DFT, which in a few left the potential's cell as it was.", "The energies of the metals with a U, and of O₂, F₂ and Cl₂, each have a shift that is fitted to measured formation enthalpies.", "A label such as Mn1 counts that element's sites, in the structure's order.", "The formation energy is relative to hcp Mg, Mn's fitted energy, black P (measured enthalpies usually start from red P or else from white P, which lies higher) and O₂'s fitted energy.", "Its gap is called direct or indirect in the zone of the magnetic cell, which is twice as large as the crystal's primitive cell and folds its bands.", "In our tests on oxides, the gap in r²SCAN with a U missed measured ones by 0.5 eV on average, and was about as often too wide as too narrow.", "r²SCAN+U can choose the wrong magnetic order, or give one to a crystal that really has none."], "caution": "Some of these results are doubtful; see the notes after them.", "values": {"formation_energy_eV_per_atom": -2.425, "energy_above_hull_meV_per_atom": 20, "band_gap_eV": 1.38, "gap_is_direct": true, "least_direct_gap_eV": 1.38, "density_g_per_cm3": 3.66, "volume_Å3_per_atom": 11.1, "magnetic_order": "antiferromagnetic", "kind_of_order_is_decided_in_this_method": true, "net_moment_μB_per_formula_unit": 0.0, "dimensions_of_bonding": 3, "is_polar": false, "nearest_neighbours_Å": {"P–O": 1.48, "Mn–O": 1.86, "Mg–O": 1.96}, "neighbours": {"Mg": "6 O at 1.96 to 2.24 Å", "Mn1 and Mn2": "6 O (4 at 1.89 to 1.95 and 2 at 2.26 to 2.39 Å)", "Mn3": "5 O (4 at 1.86 to 1.94 and 1 at 2.19 Å) [1 more O at 2.94 Å]", "P1, P2 and P3": "4 O at 1.48 to 1.56 Å", "O1": "1 P at 1.53 Å and 2 Mn at 2.19 and 2.39 Å", "O2": "3 Mn (1 at 1.89 and 2 at 1.91 Å)", "O3, O6 and O10": "1 P at 1.52 to 1.54 Å and 1 Mn at 1.86 to 1.95 Å (P–O–Mn 102 to 149°)", "O4": "1 P at 1.48 Å and 1 Mg at 1.96 Å", "O5": "1 P at 1.56 Å and 2 Mn at 1.93 and 2.37 Å", "O7": "1 P at 1.56 Å, 1 Mg at 2.11 Å and 2 Mn at 2.26 Å", "O8 and O9": "1 P at 1.55 to 1.56 Å, 1 Mn at 1.94 to 1.95 Å and 1 Mg at 2.14 to 2.24 Å"}, "shortest_distances_of_other_pairs_Å": {"Mn–Mn": 3.11, "Mg–Mn": 3.22}, "lowest_mixture_of_other_formulas": [{"formula": "MnPO4", "space_group": "P2_1/c", "share_of_atoms": 0.562, "formation_energy_eV_per_atom": -2.34, "structure_is_by_analogy": true}, {"formula": "Mg2P2O7", "space_group": "P2_1/c", "share_of_atoms": 0.275, "formation_energy_eV_per_atom": -2.866, "structure_is_from": "the Materials Project"}, {"formula": "Mn7O8(PO4)", "space_group": "I4_1/acd", "share_of_atoms": 0.125, "formation_energy_eV_per_atom": -2.173, "structure_is_by_analogy": true}, {"formula": "MnO2", "space_group": "P4_2/mnm", "share_of_atoms": 0.037, "formation_energy_eV_per_atom": -1.836, "structure_is_from": "the Materials Project"}], "energy_above_that_mixture_meV_per_atom": 20}, "structure": {"cell": {"a": 7.398, "b": 6.215, "c": 9.906, "beta": 102.83}, "sites": [["Mg", "2e", 0.2531, 0.25, 0.8244], ["Mn", "2a", 0, 0, 0], ["Mn", "2e", 0.2955, 0.25, 0.2627], ["Mn", "2e", 0.7694, 0.25, 0.3874], ["P", "2e", 0.2331, 0.25, 0.5249], ["P", "2e", 0.6568, 0.25, 0.0717], ["P", "2e", 0.785, 0.25, 0.7189], ["O", "2e", 0.0689, 0.25, 0.4005], ["O", "2e", 0.1174, 0.25, 0.0929], ["O", "2e", 0.4053, 0.25, 0.4613], ["O", "2e", 0.4976, 0.25, -0.0493], ["O", "2e", 0.5932, 0.25, 0.2115], ["O", "2e", 0.8404, 0.25, 0.5799], ["O", "2e", 0.9695, 0.25, 0.8311], ["O", "4f", 0.2161, 0.5494, 0.9222], ["O", "4f", 0.2367, 0.0611, 0.6297], ["O", "4f", 0.3255, 0.5518, 0.2586]], "relaxed_in": "r²SCAN+U (U = 1.7 eV on Mn)", "before_relaxation": {"source": "a calculated one from the Materials Project", "space_group": "P2_1/m", "cell": {"a": 7.707, "b": 6.181, "c": 10.301, "beta": 100.28}, "sites": [["Mg", "2e", 0.3673, 0.25, 0.8325], ["Mn", "2a", 0, 0, 0], ["Mn", "2e", 0.3509, 0.25, 0.2082], ["Mn", "2e", 0.7713, 0.25, 0.4298], ["P", "2e", 0.2128, 0.25, 0.4931], ["P", "2e", 0.6776, 0.25, 0.1114], ["P", "2e", 0.7343, 0.25, 0.7598], ["O", "2e", 0.0262, 0.25, 0.4137], ["O", "2e", 0.117, 0.25, 0.0927], ["O", "2e", 0.3493, 0.25, 0.4013], ["O", "2e", 0.4972, 0.25, 0.0203], ["O", "2e", 0.6232, 0.25, 0.2514], ["O", "2e", 0.7797, 0.25, 0.6234], ["O", "2e", 0.9053, 0.25, 0.8662], ["O", "4f", 0.2179, 0.5365, 0.8973], ["O", "4f", 0.2506, 0.0579, 0.594], ["O", "4f", 0.3859, 0.5595, 0.2103]]}}, "notes_on_the_results": {"notes": ["DFT reaches this structure both by itself and after a learned potential has taken the relaxation's first steps. No distortion of lower symmetry was looked for, except any that an order of spins or orbitals brings, so the crystal may be unstable against one.", "The crystal's relaxation moved far from the starting structure.", "Through its 6 O, Mg shares edges with 2 Mn and 1 P, and corners with 2 Mn and 4 P. Through its 6 O, Mn1 shares edges with 2 Mg and 2 Mn, and corners with 2 Mn (Mn–O–Mn 125°) and 4 P. Through its 6 O, Mn2 shares an edge with 1 P, and corners with 4 Mn (Mn–O–Mn 106 to 143°) and 3 P. Through its 5 O, Mn3 shares corners with 2 Mg, 2 Mn (Mn–O–Mn 106 to 143°) and 5 P. Through its 4 O, P1 shares edges with 1 Mg and 1 Mn, and corners with 3 Mn. Through its 4 O, P2 shares corners with 3 Mg and 4 Mn. Through its 4 O, P3 shares corners with 1 Mg and 5 Mn.", "No other structure of this formula was found to lie lower.", "Occupations of the d shells' natural orbitals, out of 1 for each spin, with U = 1.7 eV on Mn: Mn1, majority 1.00, 0.99 × 2, 0.98, 0.45 and minority 0.25, 0.13, 0.10, 0.05, 0.04; Mn2, majority 1.00 × 2, 0.99, 0.98, 0.42 and minority 0.25, 0.11, 0.09, 0.08, 0.06; Mn3, majority 1.00, 0.99 × 2, 0.98, 0.43 and minority 0.23, 0.10, 0.09, 0.07, 0.06.", "The electrons with a U may settle in several states, and this is the lowest that a search found in this cell."]}, "run_times": {"relaxation_and_ground_state": ["The learned potential PET-OMat, first guess at the structure, which DFT may not use (40 atoms): 19 s on 4 vCPUs (AMD EPYC).", "r²SCAN+U single point, 47 runs (spin-polarised): from 9 s (40 atoms, 16 k-points, light settings) to 82 s (80 atoms, 48 k-points) on 16 vCPUs (AMD EPYC), summing to 14 min.", "r²SCAN+U search for the lowest filling of the orbitals, 2 runs (40 atoms, 8 k-points, spin-polarised, light settings): 68 s to 1.7 min each on 4 vCPUs (AMD EPYC).", "r²SCAN+U search for the lowest filling of the orbitals (80 atoms, 4 k-points, spin-polarised, light settings): 27 s on 16 vCPUs (AMD EPYC).", "r²SCAN+U relaxation, 4 runs (40 atoms, 24 k-points, spin-polarised): from 19 s (2 steps) to 48 s (11 steps) on 16 vCPUs (AMD EPYC), summing to 2.2 min.", "r²SCAN+U single point with band energies, 2 runs (80 atoms, 48 k-points, spin-polarised): 1.8 min (bands at 34 k-points) and 1.9 min (bands at 47 k-points) on 16 vCPUs (AMD EPYC).", "Together these used 5.8 vCPU-hours."]}}